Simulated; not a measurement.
{"formula": "Ba2LaNbO6", "space_group": "P2_1/c", "property": "relaxed structure and formation energy", "method": {"name": "r²SCAN", "program": "dft", "known_error": "On oxides and halides in our tests, it missed measured formation enthalpies by 0.07 eV per atom and volumes by 1% on average. Its competing phases and elements may have used any of our builds. Put on one zero, their energies agreed within 0.13 meV per atom in nine of ten, but about one magnetic run in fifty ended in another state."}, "notes": ["A learned potential took the relaxation's first steps, and DFT finished it. No distortion of lower symmetry was looked for, except any that an order of spins or orbitals brings, so the crystal may be unstable against one.", "The hull is built from a list of measured and predicted phases of these elements, in the same method. Most of those were relaxed by a learned potential and then loosely by DFT, which in a few left the potential's cell as it was.", "In our tests the cohesive energies of 22 transition metals missed by 0.4 eV per atom on average, and a compound carries its elements' errors in proportion.", "A label such as O1 counts that element's sites, in the structure's order.", "The formation energy is relative to bcc Ba, double hcp La, bcc Nb and O₂ molecules.", "In a wide-gap oxide of Ti, V, Nb, Ta, Mo or W, the gap in r²SCAN is typically 0 to 15% below the measured edge of absorption, by our tests."], "structure": {"cell": {"a": 6.163, "b": 6.097, "c": 10.537, "beta": 125.14}, "sites": [["Ba", "4e", 0.2585, 0.0098, 0.7519], ["La", "2a", 0, 0, 0], ["Nb", "2d", 0.5, 0, 0.5], ["O", "4e", 0.2022, 0.0065, 0.2736], ["O", "4e", 0.3017, 0.7186, 0.0389], ["O", "4e", 0.3266, 0.2433, 0.5395]], "relaxed_in": "r²SCAN", "before_relaxation": {"source": "a calculated one from the Alexandria database", "space_group": "P2_1/c", "cell": {"a": 6.206, "b": 6.166, "c": 10.641, "beta": 125.05}, "sites": [["Ba", "4e", 0.2587, 0.0151, 0.7516], ["La", "2a", 0, 0, 0], ["Nb", "2d", 0.5, 0, 0.5], ["O", "4e", 0.2026, 0.0099, 0.2719], ["O", "4e", 0.293, 0.7145, 0.0374], ["O", "4e", 0.3288, 0.2493, 0.5387]]}}, "values": {"formation_energy_eV_per_atom": -3.296, "energy_above_hull_meV_per_atom": 0, "cohesive_energy_eV_per_atom": 6.44, "band_gap_eV": 3.61, "gap_is_direct": false, "least_direct_gap_eV": 3.7, "density_g_per_cm3": 6.18, "volume_Å3_per_atom": 16.19, "magnetic_order": "none", "dimensions_of_bonding": 3, "is_polar": false, "nearest_neighbours_Å": {"Nb–O": 2.0, "La–O": 2.39, "Ba–O": 2.7}, "neighbours": {"Ba": "12 O at 2.70 to 3.49 Å [distorted BaO₁₂ cuboctahedron]", "La": "6 O at 2.39 Å [LaO₆ octahedron, angles 87 to 93°]", "Nb": "6 O (2 at 2.00 and 4 at 2.01 Å) [NbO₆ octahedron]", "O1": "1 Nb at 2.01 Å, 1 La at 2.39 Å and 3 Ba (1 at 2.70, 1 at 2.99 and 1 at 3.19 Å)", "O2": "1 Nb at 2.00 Å, 1 La at 2.39 Å and 4 Ba (2 at 2.78 to 2.84 and 2 at 3.28 to 3.38 Å)", "O3": "1 Nb at 2.01 Å, 1 La at 2.39 Å and 3 Ba (1 at 2.75, 1 at 2.88 and 1 at 3.19 Å)"}, "shortest_distances_of_other_pairs_Å": {"Ba–Nb": 3.67, "Ba–La": 3.69}, "lowest_mixture_of_other_formulas": [{"formula": "Ba4Nb2O9", "space_group": "P6_3/m", "share_of_atoms": 0.75, "formation_energy_eV_per_atom": -3.145, "structure_is_from": "the Materials Project"}, {"formula": "La2O3", "space_group": "P-3m1", "share_of_atoms": 0.25, "formation_energy_eV_per_atom": -3.683, "structure_is_from": "the Materials Project"}], "energy_above_that_mixture_meV_per_atom": -16}, "measured": ["Measured on Ba2LaNbO6 (C2/m): volume 15.61 Å³/atom (300 K, diffraction).", "Measured on Ba2LaNbO6 (C2/m): volume 16.10 Å³/atom (diffraction)."], "notes_on_the_results": {"notes": ["Through its 12 O, Ba shares faces with 6 Ba, 4 La and 4 Nb, and corners with 12 Ba. Through its 6 O, La shares faces with 8 Ba, and corners with 6 Nb. Through its 6 O, Nb shares faces with 8 Ba, and corners with 6 La.", "Another structure of this formula, a measured one (COD 1528503) in space group C2/m, is level with the crystal, and has nearly the same volume.", "The relaxed crystal is itself among the listed phases, one built by analogy with a form of Ba₂PrNbO₆.", "No moments survive from a start with parallel spins.", "The band gap is indirect, from a point near k = (0.39, 0.34, −0.3) to Γ. The least direct gap lies at Γ. Here k is in the reciprocal axes of the conventional cell."]}, "run_times": {"relaxation_and_ground_state": ["The learned potential PET-MAD, first guess at the structure, which DFT may not use (20 atoms): 11 s on 4 vCPUs (AMD EPYC).", "r²SCAN single point (20 atoms, 36 k-points, spin-polarised): 25 s on 4 vCPUs (AMD EPYC).", "r²SCAN relaxation, 2 runs (20 atoms): 15 s (108 k-points, 2 steps) and 21 s (36 k-points, 10 steps) on 16 vCPUs (AMD EPYC).", "r²SCAN single point with band energies, 3 runs (20 atoms, 36 k-points): from 10 s (bands at 38 k-points) to 13 s (bands at 78 k-points) on 16 vCPUs (AMD EPYC), summing to 35 s.", "r²SCAN single point with band energies, 2 runs (20 atoms, 36 k-points): 15 s (bands at 8 k-points) and 19 s (bands at 15 k-points) on 4 vCPUs (AMD EPYC).", "Together these used 24 vCPU-minutes."]}}